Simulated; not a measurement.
{"fragment": "CH3CH2CH", "formula": "C3H6", "face": "NiSi₂(111)", "about": "Part of a network of reactions for the thermal atomic layer deposition of NiSi2 on itself. The slab was cut from the crystal at rev-vdW-DF2's lattice (a = 5.437 Å), and is 10.9 Å thick, with its lowest 50% of atoms held and Si outermost. In rev-vdW-DF2 it had the lowest surface energy of 18 endings of 9 low-index faces that aren't polar, each in its smallest cell, at chemical potentials midway between those of the film's equilibria with its two neighbouring solids. In rev-vdW-DF2's tests of this slab with Cl, CO and an adatom, a finer k-mesh than the energies' moved an energy of adsorption by up to 0.02 eV (2.5%), a wider cell (where the site was the same) by 0.009 eV (1.1%), and more held layers by 0.01 eV (1.2%), where the percentages are of those energies' mean size.", "method": "Plane-wave PAW DFT. rev-vdW-DF2 made the structures and vibrations, from starts that learned potentials proposed, and r²SCAN+rVV10, optB88-vdW and RPBE are single points on those structures. optB88-vdW is close kin to rev-vdW-DF2, so their agreement shows little, and RPBE has no dispersion, so it binds large fragments too weakly. A star marks what is adsorbed. Each fragment is alone in its cell on a clean face, where a film that grows is crowded and rough. Energies are electronic, with no zero-point energy unless they say so. The slab is Ni36Si72, with its lowest 54 atoms held, in a cell of 1.15 nm² by 27.5 Å, with a dipole correction. Its k-mesh is 2×2 shifted for structures and 3×3 shifted for energies, which are extrapolated from a Gaussian smearing of 0.2 eV. Each energy had a search for lower electronic states. rev-vdW-DF2's also tested for a magnet, and the other methods have spin only where it found one. Free molecules and solids were relaxed in rev-vdW-DF2 too, in cells and meshes of their own, and each method has one cutoff for them and the slab. Atoms count as bonded within 1.22 times the sum of their covalent radii plus 0.1 Å, and hollows of different stacking aren't told apart. Wavenumbers are with the slab held still, so by the reduced mass the stretch of a bond to one of its atoms is too low, by up to about half where that atom is much the lighter.", "search": "The learned potential PET-MAD relaxed 112 starts, which were made by docking it at random sites. It then tried 64 changes to the lowest. Another learned potential relaxed 144 more starts. DFT relaxed 4 of the proposed structures.", "known_errors": ["Against 9 binding energies of H, O and small molecules on Ru, Rh and Ir, derived from measurements, the mean absolute error was 0.33 eV (29% of the mean size) in rev-vdW-DF2, 0.49 (43%) in r²SCAN+rVV10, 0.33 (29%) in optB88-vdW and 0.29 (25%) in RPBE. In rev-vdW-DF2, all of them were too strong. RPBE's error is mostly that of NH₃ and two alkanes, which it binds too weakly or not at all. In rev-vdW-DF2, 7 differences between them of over 0.2 eV (0.61 on average) were 25% off, and 100% had the right sign. So rev-vdW-DF2 missed our pass mark (0.2 eV and 25%, with differences under 50% off and 85% right in sign). Trends between faces are barely tested. No measured case had a halogen, a precursor or a large ligand, or was on Mo or a compound.", "A random 75 early fragments were searched again, about three times as hard and from another seed. In rev-vdW-DF2 that found a state over 0.1 eV lower (3% of a mean formation energy) in 6 of them, by at most 0.8 eV. The larger ones among them had had about 50 to 65 starts on PET-MAD, where later ones have 112."], "first_starts_that_became_something_else_on_PET-MAD": {"CH3CHCH* + H*": 1, "CH3CHCH2*": 1}, "formation_energy_eV": {"reaction": "3 CH4(g) → CH3CH2CH* + 3 H2(g)", "rev-vdW-DF2": 2.22, "r²SCAN+rVV10": 2.45, "optB88-vdW": 2.19, "RPBE": 3.18, "range": "0.99 eV, 39% of their mean size (0.26 eV without RPBE)", "signs": "agree"}, "in_rev-vdW-DF2": {"bonded": "C to 1 Ni and 1 Si", "bonds_to_the_slab_Å": {"C1–Si(s)": [1.83], "C1–Ni(s)": [2.17]}, "own_bonds_Å": {"C1–H2": 1.1, "C1–C3": 1.51, "C3–H4": 1.11, "C3–H5": 1.1, "C3–C6": 1.53, "C6–H7": 1.1, "C6–H8": 1.1, "C6–H9": 1.1}, "bader_charge_e": -0.82, "bader_charges_e": {"C1": -0.9, "H2": 0.02, "C3": 0.07, "H4": 0.0, "H5": -0.01, "C6": 0.03, "H7": -0.01, "H8": -0.0, "H9": -0.01}, "work_function_eV": {"clean": 4.74, "with_it": 4.49}, "d_band_centre_of_the_bonded_atoms_when_clean_eV": -2.67, "largest_move_of_a_slab_atom_Å": 0.14, "wavenumbers_cm-1": "59 99 151 216 246 263 366 631 754 813 907 999 1031 1077 1199 1243 1307 1355 1410 1435 1439 2884 2918 2924 2933 2984 3008", "poses_and_their_eV_above_it_on_the_structures_mesh": [["C to 1 Ni and 1 Si", 0.0], ["C to 1 Ni and 1 Si", 0.17]], "structure_Å": "C1 0.00 0.00 1.32; H2 -0.47 0.94 1.65; C3 0.74 -0.69 2.44; H4 -0.01 -1.01 3.19; H5 1.22 -1.61 2.09; C6 1.76 0.21 3.15; H7 1.27 1.12 3.53; H8 2.23 -0.31 4.00; H9 2.56 0.53 2.46; Ni(s) 0.98 0.35 -0.59; Si(s) -1.03 -0.81 0.04"}, "run_times": ["a search for a fragment's poses with the learned potential PET-MAD (117 atoms): 938 s on 16 vCPUs (AMD EPYC).", "relaxations with a learned potential, and not DFT (117 atoms): 16 s on one shared H100.", "rev-vdW-DF2 relaxation of a slab, 5 runs (108 to 117 atoms): 33 to 258 s each on 16 vCPUs (AMD EPYC).", "rev-vdW-DF2 single point on a slab, with a search for lower electronic states, 3 runs (108 to 117 atoms): 26 to 410 s each on 16 vCPUs (AMD EPYC).", "r²SCAN+rVV10 single point on a slab, with a search for lower electronic states, 2 runs (108 to 117 atoms): 128 to 157 s each on 16 vCPUs (AMD EPYC).", "optB88-vdW single point on a slab, with a search for lower electronic states, 2 runs (108 to 117 atoms): 47 to 75 s each on 16 vCPUs (AMD EPYC).", "RPBE single point on a slab, with a search for lower electronic states, 2 runs (108 to 117 atoms): 45 to 68 s each on 16 vCPUs (AMD EPYC).", "rev-vdW-DF2 force constants of an adsorbate by finite differences in the DFT code, 2 runs (117 atoms): 632 to 704 s each on 16 vCPUs (AMD EPYC)."]}